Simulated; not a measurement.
{"formula": "Ba5Mn3O12F", "space_group": "P6_3/m", "property": "band gap", "method": {"name": "HSE06, without phonons or spin–orbit coupling", "program": "dft", "known_error": "In our tests on 44 magnetic insulators of 3d metals, HSE06 missed the measured gap, mostly an edge of absorption, by 0.7 eV on average, and was usually too wide."}, "notes": ["Excitations within a partly filled d shell can absorb light far below this gap.", "Coordinates of k are in the reciprocal axes of the conventional cell.", "The remaining notes are on the crystal's structure and ground state.", "r²SCAN+U can choose the wrong magnetic order, or give one to a crystal that really has none."], "caution": "The crystal's structure or ground state is in some doubt; see the notes after the results.", "values": {"band_gap_eV": 3.64, "gap_type": "direct", "valence_top_at": "Γ", "conduction_bottom_at": "Γ", "least_direct_gap_eV": 3.64, "sizes_of_the_largest_moments_within_atomic_spheres_μB": {"Mn": 1.56}}, "structure": {"cell": {"a": 10.369, "c": 7.874}, "sites": [["Ba", "4f", "1/3", "2/3", 0.0013], ["Ba", "6h", 0.2566, 0.0166, 0.25], ["Mn", "6h", 0.0335, 0.6325, 0.25], ["O", "6h", 0.1248, 0.5351, 0.25], ["O", "6h", 0.4811, 0.3276, 0.25], ["O", "12i", 0.0919, 0.7449, 0.0781], ["F", "2a", 0, 0, 0.25]], "relaxed_in": "r²SCAN+U (U = 1.7 eV on Mn)", "starting_structure": "a calculated one from the Materials Project"}, "ground_state": {"method": "r²SCAN+U", "program": "dft", "energy_above_hull_meV_per_atom": 0, "band_gap_eV": 2.22, "magnetic_order": "ferrimagnetic", "kind_of_order_is_decided_in_this_method": false}, "notes_on_the_results": {"notes": ["Both edges belong to the majority spin.", "The valence bands are as high at a point near k = (0.17, 0, 0), to within 0.01 eV.", "The remaining notes are on the crystal's structure and ground state.", "The magnetic order is undecided, since the lowest states are too close to rank with confidence."]}, "run_times": {"this_property": ["HSE06 single point with band energies (42 atoms, 12 k-points, bands at 5 k-points, spin-polarised): 2.1 min on 32 vCPUs (AMD EPYC)."]}}